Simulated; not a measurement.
{"property": "binding energies and charge levels of a defect pair", "host": "crystalline InGaZnO₄, with Ga and Zn ordered in rows", "formula": "InGaZnO4", "space_group": "P2/m", "defect": "a vacancy of Zn next to an interstitial H", "symbol": "v_Zn–H_i", "method": "The defects' values and the gaps are calculated by DFT, and not measured. The main ones are the hybrid HSE06's, with PBE0's and r²SCAN's beside them where those were obtained. The program is the DFT code, a plane-wave PAW code, at 420 eV, with one mean-value k-point in each supercell. In every functional the cell is held at r²SCAN's lattice, and the host's sites and the distances between them are r²SCAN's. At each charge r²SCAN relaxed many starts in the small cell (sites, bonds made or broken, spins and random moves), and the best of those in the main cell. HSE06 then relaxed the best few at the charges that might be stable, with further starts where a carrier might settle on one atom. PBE0, whose gap is wider, relaxed HSE06's lowest states again. Charged cells have Kumagai and Oba's correction (Phys. Rev. B 89, 195205), by our own code, with the static permittivity. Band edges are the perfect crystal's in the same functional, a hybrid's from a coarse mesh plus r²SCAN's change to a fine one, and they aren't shifted to the measured gap. As a check of the size, r²SCAN's lowest structures were relaxed again in the large cell. There is no spin–orbit coupling, dispersion term or vibrational energy. Each run's spin is collinear and fixed. Open shells with no net spin were tried only on dangling bonds in a covalent crystal, or where some moments had turned over by themselves. Holes on separate anions were mostly tried only with parallel spins, so their net spin is undecided.", "known_error": "Against 60 measured levels of pairs, most of them in Si and none a deep one in an oxide, this method's HSE06 missed by 0.09 eV on average and by at most 0.42, so close levels or spins may be in the wrong order, and 14 of the 60 came out metastable or at or beyond a band's edge. Against 18 measured binding energies HSE06 missed by 0.21 eV on average and by at most 0.74, nearly always binding too strongly. Other functionals' values weren't checked against measurements. Levels in wide-gap oxides and nitrides are probably less sure, since they move with the share of exact exchange. The large cell moved about 95% of r²SCAN's levels and bindings by 0.09 eV or less, though it tends to move a layered host's further. Searching 61 defects again, with three times the random moves, found a lower state in HSE06 for 5 of them, by 0.2 to 0.5 eV, and at 7 of 183 stable charges.", "definitions": "The two parts are nearest neighbours of their kinds of site, and an interstitial lies beside its partner or on an atom beside it. A binding energy is the separate parts' energy less the pair's, so it's positive where they attract. At a fixed charge the parts share it in the cheapest way that their counted states allow, which may leave a hole (h⁺) or an electron (e⁻) to the crystal. At a given Fermi level each has its own stable charge, and electrons come and go at that level. A neutral defect is the lowest of its neutral state and its charged ones with their carriers given to the crystal, at the band's edge or self-trapped. Each charge has the lowest sites, shape and spin that were found for it, so a level may join states on unlike sites. Levels are thermodynamic. Stable charges, structures and unlabelled values are HSE06's. A level at or just beyond an edge is of a localised state, and may lie inside the real gap, above all where HSE06's is too narrow. Another functional's values are for the same charges, from its own valence band, and may lie outside its own gap. They're left out where no such state was obtained in it, or its lowest isn't counted. A state isn't counted if a carrier has over 30% of its weight spread on the far half of the atoms, so shallow, hydrogen-like levels are missing, and such a donor or acceptor shows as charged across the gap. Nor is one in which the host breaks down at an extreme charge, by joining its anions with more holes than the parts bring or by further atoms leaving their sites, though most that have a milder charge's shape do count, as do most pairs with v_O at +2. Such states weren't searched in full. A state's energy is its cell's less the perfect cell's, with its electrons exchanged at the valence band's top and no reservoir for its atoms. Its nearest atoms are in Å from its middle. An atom's moment is the spin in its share of the cell, which can be a neighbour's dangling bond's. A small v is a vacancy.", "notes_with_values_in_HSE06_unless_they_name_another_method": ["Some of these results are doubtful; see the notes after them."], "band_gap_eV": {"HSE06": 2.98, "PBE0": 3.68, "r2SCAN": 1.78}, "binding_energies": {"at_fixed_charge": [{"reaction": "v_Zn(+1) + H_i(+1) → v_Zn–H_i(+2)", "binding_eV": {"HSE06": 0.71, "r2SCAN": 1.06}}, {"reaction": "v_Zn(0) + H_i(+1) → v_Zn–H_i(+1)", "binding_eV": {"HSE06": 1.7, "PBE0": 1.7}}, {"reaction": "v_Zn(-2) + H_i(+1) → v_Zn–H_i(-1)", "binding_eV": {"HSE06": 2.33, "PBE0": 2.33, "r2SCAN": 2.33, "r2SCAN_in_the_large_cell": 2.35}}], "by_fermi_level_in_HSE06": [{"fermi_level": "the valence band's top", "reaction": "v_Zn(+1) + H_i(+1) → v_Zn–H_i(+2)", "doubt": "Undecided, since in HSE06 it would move by -0.7 eV with the rearranged states that aren't counted.", "binding_eV": {"HSE06": 0.71}}, {"fermi_level": "mid-gap", "reaction": "v_Zn(-2) + H_i(+1) → v_Zn–H_i(-1)", "binding_eV": {"HSE06": 2.33}}, {"fermi_level": "the conduction band's bottom", "reaction": "v_Zn(-2) + H_i(+1) → v_Zn–H_i(-1)", "binding_eV": {"HSE06": 2.33}}], "between_neutral_defects_in_HSE06": {"binding_eV": {"HSE06": 3.72}, "with_their_carriers_in_the_crystal": ["H_i(+1)"]}}, "stable_charges_in_HSE06": [2, 1, -1], "charge_transition_levels": [{"transition": "(+2/+1)", "above_valence_band_eV": {"HSE06": 0.28, "r2SCAN": -0.26}, "below_conduction_band_in_HSE06_eV": 2.7}, {"transition": "(+1/-1)", "above_valence_band_eV": {"HSE06": 0.85, "PBE0": 1.23, "r2SCAN": -0.18, "r2SCAN_in_the_large_cell": -0.17}, "below_conduction_band_in_HSE06_eV": 2.14}], "levels_of_metastable_charges_between": [{"transition": "(+1/0)", "above_valence_band_eV": {"HSE06": 0.96, "r2SCAN": -0.51}, "below_conduction_band_in_HSE06_eV": 2.03}, {"transition": "(0/-1)", "above_valence_band_eV": {"HSE06": 0.73, "r2SCAN": 0.15}, "below_conduction_band_in_HSE06_eV": 2.25}], "parts_alone": {"v_Zn": {"stable_charges_in_HSE06": [1, -2], "charge_transition_levels": [{"transition": "(+1/-2)", "above_valence_band_eV": {"HSE06": 1.2, "r2SCAN": 0.21}, "below_conduction_band_in_HSE06_eV": 1.78}], "levels_of_metastable_charges_between": [{"transition": "(+1/0)", "above_valence_band_eV": {"HSE06": 1.27}, "below_conduction_band_in_HSE06_eV": 1.72}, {"transition": "(0/-1)", "above_valence_band_eV": {"HSE06": 1.22, "PBE0": 1.6}, "below_conduction_band_in_HSE06_eV": 1.76}, {"transition": "(-1/-2)", "above_valence_band_eV": {"HSE06": 1.11, "PBE0": 1.49, "r2SCAN": 0.51, "r2SCAN_in_the_large_cell": 0.51}, "below_conduction_band_in_HSE06_eV": 1.88}]}, "H_i": {"stable_charges_in_HSE06": [1], "charge_transition_levels": []}}, "states": [{"method": "HSE06", "charge": 2, "stable_for_fermi_levels_eV": [0.0, 0.28], "net_spin_μB": 1, "structure": "One O lies between the sites, with 1 O at 1.45 Å, 1 H at 1.70 Å and 1 In at 2.19 Å. One H lies between the sites, with 1 O at 0.99 Å. A 5-fold site of Zn is empty, 1.34 Å from the O and 1.04 Å from the H. A 4-fold site of O is empty, 1.21 Å from the O and 2.08 Å from the H. The two empty sites are 1.98 Å apart. Those two atoms are 1.70 Å apart. Its largest moments, in μB, are 0.80 on O.", "energy_eV": {"HSE06": 3305.563}, "of_which_Kumagai_Oba_correction_eV": 0.28, "nearest_atoms": ["O 0.50 -0.50 -0.27", "H -0.03 0.84 0.62", "O -0.14 1.73 1.04", "O 1.36 -0.99 0.79", "O -2.03 -1.21 1.06", "In 1.51 -1.17 -2.09", "In -1.99 -1.21 -2.32", "In -0.20 1.90 -2.28", "O -0.14 -0.11 3.22", "Ga 1.46 2.72 0.87", "Zn -1.88 2.68 0.79", "O 1.37 0.75 -3.05", "O -1.79 0.73 -3.18", "O -0.22 -2.01 -3.18", "Ga 3.09 -0.11 0.84", "O 3.20 -0.11 -1.08", "Zn 1.40 -3.04 0.81", "O 1.44 -3.12 -1.17", "O 1.45 2.74 -1.09", "Ga -0.18 1.73 3.46"], "next_state_found": {"method": "HSE06", "higher_by_eV": {"HSE06": 0.39}, "net_spin_μB": 1, "structure": "One O lies between the sites, with 1 H at 1.04 Å, 1 O at 1.44 Å and 1 In at 2.48 Å. One H lies between the sites, with 1 O at 1.04 Å. A 5-fold site of Zn is empty, 1.13 Å from the O and 0.71 Å from the H. A 4-fold site of O is empty, 1.34 Å from the O and 1.68 Å from the H. The two empty sites are 1.98 Å apart. Those two atoms are 1.04 Å apart. Its largest moments, in μB, are 0.85 on O."}}, {"method": "HSE06", "charge": 1, "stable_for_fermi_levels_eV": [0.28, 0.85], "net_spin_μB": 0, "structure": "One O lies between the sites, with 1 O at 1.46 Å, 1 H at 1.72 Å and 1 In at 2.16 Å. One H lies between the sites, with 1 O at 0.99 Å. A 5-fold site of Zn is empty, 1.39 Å from the O and 1.04 Å from the H. A 4-fold site of O is empty, 1.21 Å from the O and 2.09 Å from the H. The two empty sites are 1.98 Å apart. Those two atoms are 1.72 Å apart.", "energy_eV": {"HSE06": 3305.841}, "of_which_Kumagai_Oba_correction_eV": 0.006, "nearest_atoms": ["O 0.54 -0.47 -0.30", "H -0.05 0.83 0.65", "O -0.15 1.73 1.06", "O 1.38 -0.99 0.78", "O -2.04 -1.21 1.13", "In 1.51 -1.18 -2.09", "In -2.00 -1.22 -2.25", "In -0.21 1.88 -2.26", "Ga 1.45 2.71 0.88", "O -0.12 -0.11 3.23", "Zn -1.91 2.65 0.81", "O 1.36 0.74 -3.05", "O -1.80 0.71 -3.18", "O -0.24 -2.01 -3.17", "Ga 3.09 -0.12 0.83", "O 3.21 -0.12 -1.09", "Zn 1.38 -3.04 0.81", "O 1.43 -3.13 -1.17", "Ga -0.19 1.72 3.46", "O 1.43 2.73 -1.07"], "next_state_found": {"method": "HSE06", "higher_by_eV": {"HSE06": 0.22}, "net_spin_μB": 0, "structure": "One O lies between the sites, with 1 O at 1.46 Å, 1 H at 1.87 Å and 1 In at 2.17 Å. One H lies between the sites, with 1 O at 0.98 Å. A 5-fold site of Zn is empty, 1.41 Å from the O and 0.97 Å from the H. A 4-fold site of O is empty, 1.26 Å from the O and 2.13 Å from the H. The two empty sites are 1.98 Å apart. Those two atoms are 1.87 Å apart."}}, {"method": "HSE06", "charge": 0, "stable_for_fermi_levels_eV": null, "net_spin_μB": 1, "structure": "One H lies between the sites, with 1 O at 0.97 Å. A 5-fold site of Zn is empty, 0.97 Å from the H. Its largest moments, in μB, are 0.87 on O.", "energy_eV": {"HSE06": 3306.798}, "of_which_Kumagai_Oba_correction_eV": 0}, {"method": "HSE06", "charge": -1, "stable_for_fermi_levels_eV": [0.85, 2.98], "net_spin_μB": 0, "structure": "One H lies between the sites, with 1 O at 0.97 Å. A 5-fold site of Zn is empty, 0.93 Å from the H.", "energy_eV": {"HSE06": 3307.532}, "of_which_Kumagai_Oba_correction_eV": 0.241, "nearest_atoms": ["H -0.03 -0.02 -0.47", "O -0.01 0.00 -1.44", "O 1.79 -0.93 0.90", "O 0.10 2.01 0.90", "O -1.76 -1.01 0.75", "O 0.12 0.07 3.00", "In -1.68 -0.97 -2.52", "In 1.71 -0.95 -2.50", "In 0.03 1.96 -2.50"], "next_state_found": {"method": "HSE06", "higher_by_eV": {"HSE06": 0.14}, "net_spin_μB": 0, "structure": "One H lies between the sites, with 1 O at 0.98 Å. A 5-fold site of Zn is empty, 1.02 Å from the H."}}], "search": {"charges_tried": [-3, -2, -1, 0, 1, 2, 3], "r2SCAN_relaxations_in_the_small_cell": 411, "r2SCAN_relaxations_in_the_main_cell": 42, "HSE06_relaxations": 37}, "host_crystal": {"lattice": "relaxed in r²SCAN", "primitive_cell_Å": ["6.6339 0.0247 0.0277", "-1.6478 2.8541 0.0000", "1.6985 0.9806 8.6079"], "atoms_Å": ["Ga 1.6543 2.8578 0.0470", "In 1.6927 2.8800 5.5759", "Ga 0.0327 1.9216 2.4968", "O 1.6350 2.8467 2.2002", "O 0.0520 1.9327 0.3436", "O 6.6606 1.9428 4.4664", "O 5.0066 0.9878 6.7130", "Zn 1.6929 0.9774 8.5639", "In 5.0097 2.8923 5.5897", "Zn 3.3403 1.9285 2.5878", "O 5.0529 2.9173 2.3209", "O 3.2680 1.8868 0.2505", "O 3.3670 1.9440 4.5695", "O 1.6662 0.9620 6.5822"], "static_permittivity_in_r2SCAN_xx_yy_zz": [9.2, 9.1, 17.2], "supercells": {"small": {"atoms": 84, "nearest_image_Å": 9.9}, "main": {"atoms": 168, "nearest_image_Å": 13.2, "matrix": [[-2, -3, 1], [0, 3, -1], [-1, -3, -1]], "k_point": [0.147, 0.187, -0.292]}, "large": {"atoms": 336, "nearest_image_Å": 17.3}}}, "notes_on_the_results": {"notes_with_values_in_HSE06_unless_they_name_another_method": ["v_Zn–H_i(+2) has more of the host's atoms off their sites than at -1, so its further carriers may be held by the rearranged host as much as by the defect.", "v_Zn–H_i(+2) wasn't searched in full, and its shape wasn't carried to further charges.", "v_Zn–H_i(+1) has more of the host's atoms off their sites than at -1, so its further carriers may be held by the rearranged host as much as by the defect.", "v_Zn(+1) has more of the host's atoms off their sites than at -2, so its further carriers may be held by the rearranged host as much as by the defect.", "v_Zn(+1) wasn't searched in full, and its shape wasn't carried to further charges or to pairs, so a pair's binding against it may be too weak.", "v_Zn(0) has more of the host's atoms off their sites than at -2, so its further carriers may be held by the rearranged host as much as by the defect.", "v_Zn(+2) has a state in which atoms of the host have joined or left their sites to take the further holes, which isn't counted. It would lie under the less positive charges for a Fermi level below 0.72 eV."]}, "run_times": ["search of many r²SCAN relaxations, four at a time, in the small cell, 12 runs (83 to 85 atoms): 1,229 to 2,416 s each on 16 vCPUs (AMD EPYC).", "r²SCAN relaxation, in the main cell, 43 runs: 85 to 697 s each on 8 vCPUs (AMD EPYC, Intel Xeon).", "HSE06 band edges, in the primitive cell (14 atoms): 20 s on 32 vCPUs (AMD EPYC).", "r²SCAN band edges, in the primitive cell, 2 runs (14 atoms): 8 to 75 s each on 32 vCPUs (AMD EPYC).", "HSE06 relaxation, in the main cell, 38 runs: 7 to 42 s each on one H100.", "r²SCAN relaxation, in the large cell: 64 s on 32 vCPUs (AMD EPYC).", "r²SCAN relaxation, in the large cell, 3 runs: 8 to 14 s each on one H100.", "PBE0 relaxation, in the main cell, 4 runs: 6 to 12 s each on one H100.", "PBE0 band edges, in the primitive cell (14 atoms): 19 s on 32 vCPUs (AMD EPYC)."]}